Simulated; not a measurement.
{"formula": "Sr4RhCu3", "space_group": "Pmm2", "property": "optical response and colour of a metal", "method": {"name": "r²SCAN", "program": "dft", "known_error": "In our tests on 21 metals, its reflectance near 633 nm missed the measured one by 4 percentage points in the median, but by 19 to 28 in copper, TiN and AuAl₂, and in an earlier test by 38 in VN."}, "notes": ["The spectrum is that of independent particles, without local fields or spin–orbit coupling. The free electrons' damping isn't calculated, but taken as 0.1 eV. The transitions between bands are smeared by 0.1 eV, and their lifetimes, which would smooth peaks and dips, are left out.", "A reflectance is a flat surface's at normal incidence, and the colour is that of its mirror reflection in daylight. They and ε are means over polarisations. The film is free-standing and has that mean ε, and the sunlight is AM1.5G. The sphere is far smaller than the wavelength, and a value for a range is a mean over photon energy. The dip is the lowest clear local minimum from 390 to 750 nm, and its place is only rough.", "r²SCAN puts the filled d bands of Cu too high, so any transitions from them begin too low, in a true metal by some tenths of an eV.", "The lowest plasmon is taken as the first energy at which ε₁ rises through zero with an ε₂ under 2, or under 5 if that zero is sharp. The strongest peak of energy loss can lie far higher."], "values": {"unscreened_plasma_energy_of_free_electrons_eV": 3.14, "least_unscreened_plasma_energy_over_polarisations_eV": 2.22, "polarisation_of_plasmon_and_onset": "along a", "lowest_plasmon_eV": 6.53, "interband_onset_eV": null, "reflectance_percent": {"450 nm": 46, "550 nm": 50, "633 nm": 51, "650 nm": 52}, "permittivity_at_633_nm": {"ε1": -3.2, "ε2": 12}, "dip_in_reflectance": {"wavelength_nm": 420, "reflectance_percent": 44}, "interband_ε2": {"0.5 eV": 48, "0.75 eV": 31, "1 eV": 20, "1.25 eV": 16, "1.5 eV": 15, "2 eV": 11, "3 eV": 7.5, "5 eV": 2.5}, "plasmonic_quality_−ε1/ε2_at_633_nm": 0.27, "colour_CIELAB": {"L*": 76, "a*": 0, "b*": 4, "C*": 4}, "sunlight_absorbed_by_an_opaque_piece_percent": 45, "daylight_through_a_10_nm_film_percent": 39, "width_of_hyperbolic_range_eV": 0.0, "absorption_of_a_small_sphere_in_water_um2_per_um3": {"400 to 700 nm": 26, "700 to 1350 nm": 8.7}, "mean_interband_ε2_from_800_to_2500_nm": 24}, "structure": {"cell": {"a": 4.353, "b": 4.461, "c": 11.351}, "sites": [["Sr", "1a", 0, 0, 0], ["Sr", "1b", 0, 0.5, 0.4785], ["Sr", "1c", 0.5, 0, 0.7077], ["Sr", "1d", 0.5, 0.5, 0.2105], ["Rh", "1a", 0, 0, 0.2942], ["Cu", "1b", 0, 0.5, 0.8019], ["Cu", "1c", 0.5, 0, 0.4013], ["Cu", "1d", 0.5, 0.5, 0.901]], "relaxed_in": "r²SCAN", "starting_structure": "a calculated one from the Alexandria database"}, "ground_state": {"method": "r²SCAN", "program": "dft", "energy_above_hull_meV_per_atom": 43, "magnetic_order": "none"}, "notes_on_the_results": {"notes": ["The free electrons' plasma energy is 3.14 eV (4.0 along a, 3.0 along b and 2.2 along c). The plasmon is given for light polarised along a, where the crystal conducts best. With the transitions between bands, the lowest plasmon lies at 6.53 eV, where that polarisation's ε₁ rises through zero and ε₂, with the free electrons' part, is 1.2. By axis, the lowest plasmons are: 6.53 eV along a, 7.93 eV (a zero at 2.16 eV is too damped) along b and 7.07 eV (a zero at 1.29 eV is too damped) along c.", "For light polarised along a, the ε₂ of the transitions between bands is already over 1 at 0.3 eV, the lowest energy that is looked at, so no onset is given. A clear window, in which it stays under 1 just above the plasmon, is looked for only where the plasmon lies under 5 eV.", "At 633 nm, by axis, ε is −9.4 + 13i along a, −0.42 + 9.5i along b and 0.28 + 14i along c. Depending on the polarisation, it reflects 65% along a, 42% along b and 47% along c, a contrast of 23 points.", "Between 0.5 and 5 eV, a small sphere of it in water absorbs with its most prominent peak at 4.74 eV, where its cross-section for each volume is 136 μm² per μm³ and ε is −2.0 + 1.6i for the polarisation that absorbs most. The sphere's plasmon needs ε₁ near −3.5 and a small ε₂.", "From 6.53 eV to 7.92 eV, ε₁ is negative for one polarisation and positive for another, and that is the widest of several such stretches. But to count as hyperbolic it has to be larger in size than ε₂ in both, and no such range is 0.05 eV wide. Within that stretch it comes nearest at 6.75 eV, where ε is 0.25 + 1.2i along a, −0.17 + 2.3i along b and −0.27 + 1.3i along c."]}, "run_times": {"this_property": ["r²SCAN single point with independent-particle optics (8 atoms, 288 k-points, 144-point k-mesh for the optics, 144 bands, k·p interpolation between the k-points): 2.3 min on 4 vCPUs (AMD EPYC)."]}}